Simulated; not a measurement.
{"formula": "LaNi2Ge2", "space_group": "I4/mmm", "property": "electric field gradients and quadrupole couplings", "method": {"name": "r²SCAN", "program": "our DFT code", "known_error": "In our tests on 74 crystals, 83 quadrupole couplings of various elements lay typically 10% from the measured ones, and within 25% four times in five, though small ones can be far off."}, "notes": ["The gradients are for atoms at rest. Vzz is the tensor's principal value of largest size. A coupling is the size of eQVzz/h, for the isotope's tabulated quadrupole moment Q (Stone, IAEA, INDC(NDS)-0833, 2021).", "The gradient at Ni is less sure than the known error says. In our repeats of gradients over 0.3 × 10²¹ V/m² that passed our other checks, our DFT code's and VASP's sizes differed by over a quarter at 17 of 48 sites of Ni and 12 of 44 of Ir, against 4% of all others."], "caution": "Some of these results are doubtful; see the notes after them.", "values": {"sites": {"La": {"Vzz_1e21_V_per_m2": -1.83, "asymmetry": 0.0, "Vzz_axis": "along c (towards a neighbouring Ge)", "isotope": "139La", "quadrupole_coupling_size_MHz": 9.12, "highest_NQR_line_MHz": 1.95}, "Ni": {"Vzz_1e21_V_per_m2": 0.61, "asymmetry": 0.0, "isotope": "61Ni", "quadrupole_coupling_size_MHz": 2.38, "highest_NQR_line_MHz": 1.19}, "Ge": {"Vzz_1e21_V_per_m2": 9.62, "asymmetry": 0.0, "isotope": "73Ge", "quadrupole_coupling_size_MHz": 45.6, "highest_NQR_line_MHz": 7.6}}}, "structure": {"cell": {"a": 4.185, "c": 9.889}, "sites": [["La", "2a", 0, 0, 0], ["Ni", "4d", 0, 0.5, 0.25], ["Ge", "4e", 0, 0, 0.3635]], "relaxed_in": "r²SCAN", "starting_structure": "a calculated one from the Materials Project"}, "ground_state": {"method": "r²SCAN", "program": "our DFT code", "energy_above_hull_meV_per_atom": 0, "magnetic_order": "none"}, "notes_on_the_results": {"notes": ["At Ni and Ge, a coarser mesh of k-points may change the gradient by up to a quarter, or by 0.04 × 10²¹ V/m² where it is small."]}, "run_times": {"this_property": ["Our DFT code, r²SCAN single point with electric field gradients, 2 runs (5 atoms): 11 s (2,025 k-points) and 20 s (4,800 k-points) on 4 vCPUs (AMD EPYC)."]}}